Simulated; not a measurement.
{"formula": "Ca2CrO4", "space_group": "Pna2_1", "property": "relaxed structure and formation energy", "method": {"name": "r²SCAN+U (U = 1 eV on Cr)", "program": "dft", "known_error": "On oxides and halides with a U in our tests, it missed measured formation enthalpies by 0.03 eV per atom and volumes by 1% on average. Its competing phases and elements may have used any of our builds. Put on one zero, their energies agreed within 0.13 meV per atom in nine of ten, but about one magnetic run in fifty ended in another state."}, "notes": ["A learned potential took the relaxation's first steps, and DFT finished it. No distortion of lower symmetry was looked for, except any that an order of spins or orbitals brings, so the crystal may be unstable against one.", "The hull is built from a list of measured and predicted phases of these elements, in the same method. Most of those were relaxed by a learned potential and then loosely by DFT, which in a few left the potential's cell as it was.", "The energies of the metals with a U, and of O₂, F₂ and Cl₂, each have a shift that is fitted to measured formation enthalpies.", "A label such as Ca1 counts that element's sites, in the structure's order.", "The formation energy is relative to fcc Ca, Cr's fitted energy and O₂'s fitted energy.", "Its gap is called direct or indirect in the zone of the magnetic cell, which is twice as large as the crystal's primitive cell and folds its bands.", "In our tests on oxides, the gap in r²SCAN with a U missed measured ones by 0.5 eV on average, and was about as often too wide as too narrow.", "r²SCAN+U can choose the wrong magnetic order, or give one to a crystal that really has none."], "caution": "Some of these results are doubtful; see the notes after them.", "structure": {"cell": {"a": 6.842, "b": 9.593, "c": 5.467}, "sites": [["Ca", "4a", 0.0097, 0.2085, -0.0132], ["Ca", "4a", 0.164, 0.5601, 0], ["Cr", "4a", 0.1811, 0.9179, -0.0015], ["O", "4a", 0.0327, 0.0201, 0.6599], ["O", "4a", 0.1424, 0.5494, 0.4489], ["O", "4a", 0.2071, 0.7695, 0.8076], ["O", "4a", 0.2161, 0.3442, 0.7754]], "relaxed_in": "r²SCAN+U (U = 1 eV on Cr)", "before_relaxation": {"source": "a guess, made by putting other elements into another crystal's structure, and relaxing or resizing it with learned potentials", "space_group": "Pna2_1", "cell": {"a": 6.929, "b": 9.693, "c": 5.641}, "sites": [["Ca", "4a", 0.0269, 0.1903, 0], ["Ca", "4a", 0.1644, 0.5509, 0.0123], ["Cr", "4a", 0.1963, 0.8938, 0.0157], ["O", "4a", 0.024, 0.0395, 0.6267], ["O", "4a", 0.1476, 0.531, 0.4356], ["O", "4a", 0.1968, 0.7561, 0.8079], ["O", "4a", 0.2161, 0.3349, 0.7958]]}}, "values": {"formation_energy_eV_per_atom": -2.816, "energy_above_hull_meV_per_atom": 42, "band_gap_eV": 1.97, "gap_is_direct": true, "least_direct_gap_eV": 1.97, "density_g_per_cm3": 3.63, "volume_Å3_per_atom": 12.81, "magnetic_order": "antiferromagnetic", "kind_of_order_is_decided_in_this_method": true, "net_moment_μB_per_formula_unit": 0.0, "dimensions_of_bonding": 3, "is_polar": true, "nearest_neighbours_Å": {"Cr–O": 1.77, "Ca–O": 2.24}, "neighbours": {"Ca1": "8 O at 2.24 to 2.84 Å", "Ca2": "6 O (5 at 2.28 to 2.46 and 1 at 3.02 Å) [3 more O at 3.14 to 3.23 Å]", "Cr": "5 O (2 at 1.77, 2 at 1.81 and 1 at 2.33 Å)", "O1": "2 Cr at 1.81 and 2.33 Å and 3 Ca (1 at 2.28, 1 at 2.41 and 1 at 2.55 Å)", "O2": "1 Cr at 1.77 Å and 5 Ca at 2.36 to 3.02 Å", "O3": "1 Cr at 1.77 Å and 3 Ca (1 at 2.29, 1 at 2.31 and 1 at 2.68 Å)", "O4": "1 Cr at 1.81 Å and 3 Ca (1 at 2.24, 1 at 2.37 and 1 at 2.43 Å)"}, "shortest_distances_of_other_pairs_Å": {"Ca–Cr": 3.03, "Ca–Ca": 3.5}, "lowest_mixture_of_other_formulas": [{"formula": "CaO", "space_group": "Fm-3m", "share_of_atoms": 0.381, "formation_energy_eV_per_atom": -3.293, "structure_is_from": "the Materials Project"}, {"formula": "CaCr2O4", "space_group": "Pnma", "share_of_atoms": 0.333, "formation_energy_eV_per_atom": -2.708, "structure_is_from": "the Materials Project"}, {"formula": "CaCrO4", "space_group": "I4_1/amd", "share_of_atoms": 0.286, "formation_energy_eV_per_atom": -2.456, "structure_is_from": "the Materials Project"}], "energy_above_that_mixture_meV_per_atom": 42}, "notes_on_the_results": {"notes": ["Through its 8 O, Ca1 shares faces with 2 Ca and 1 Cr, edges with 5 Ca and 2 Cr, and corners with 4 Ca and 3 Cr. Through its 6 O, Ca2 shares edges with 7 Ca and 2 Cr, and corners with 4 Ca (Ca–O–Ca 94 to 172°) and 3 Cr. Through its 5 O, Cr shares a face with 1 Ca, edges with 4 Ca, and corners with 6 Ca and 2 Cr (Cr–O–Cr 152°).", "Another structure of this formula, one built by analogy with a form of Ca₂MnO₄, in space group I4_1/acd, lies 4 meV per atom below the crystal, which counts as a tie, and its volume is about 9% smaller.", "Occupations of the d shells' natural orbitals, out of 1 for each spin, with U = 1 eV on Cr: Cr, majority 0.98 × 2, 0.40, 0.39, 0.35 and minority 0.31, 0.30, 0.29, 0.18, 0.17.", "The electrons with a U may settle in several states, and this is the lowest that a search found in this cell."]}, "run_times": {"relaxation_and_ground_state": ["The learned potential PET-OMat, first guess at the structure, which DFT may not use (28 atoms): 6 s on 4 vCPUs (AMD EPYC).", "r²SCAN+U single point, 5 runs (28 atoms): from 28 s (24 k-points, spin-polarised) to 61 s (36 k-points, spin-polarised, light settings) on 4 vCPUs (Intel Xeon), summing to 3.1 min.", "r²SCAN+U single point, 17 runs (spin-polarised): from 15 s (56 atoms, 16 k-points, light settings) to 2.4 min (56 atoms, 64 k-points) on 16 vCPUs, summing to 11 min.", "r²SCAN+U search for the lowest filling of the orbitals (28 atoms, 8 k-points, spin-polarised, light settings): 20 s on 4 vCPUs (Intel Xeon).", "r²SCAN+U search for the lowest filling of the orbitals (56 atoms, 9 k-points, spin-polarised, light settings): 40 s on 16 vCPUs (Intel Xeon).", "r²SCAN+U relaxation (28 atoms, 24 k-points, spin-polarised, 7 steps): 26 s on 16 vCPUs (Intel Xeon).", "r²SCAN+U single point with band energies, 3 runs (56 atoms, 64 k-points, spin-polarised): from 1.9 min (bands at 23 k-points) to 4.3 min (bands at 63 k-points) on 16 vCPUs (Intel Xeon), summing to 9.8 min.", "Together these used 6.1 vCPU-hours."]}}